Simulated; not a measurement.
{"film": "amorphous InGaZnO₄ of low density (4.75 g/cm³)", "defect": "one H in an oxygen vacancy", "series": "Single H atoms in oxygen vacancies in amorphous InGaZnO₄ of low density (4.75 g/cm³), from site to site", "method": "Plane-wave PAW DFT in our DFT code, at the one k-point (¼, ¼, ¼) and at the film's own fixed lattice. r²SCAN found the structures, with the middle of a smooth cutoff at 330 eV in the searches and then at 540 eV. HSE06, DD-PBE0 and HISS are single points at those structures, at 510 eV. DD-PBE0 has 1/ε∞ = 0.337 of exact exchange, by the film's calculated ε∞, and HISS is a double range-separated hybrid. An even number of electrons was relaxed without spin, and then tested for a lower magnetic state in r²SCAN, but in the hybrids only at saddles with a narrow gap. \"HSE06, relaxed\" is no single point, but has each structure converged again in HSE06. At each charge DFT relaxed starting structures about the site, and for a full shell that stayed there a learned potential proposed more. The lowest form at the site was taken, which needn't be the lowest in the cell. Where hops were searched, it then settled, step by step, into any lower minimum that it reaches with its electrons kept, either over less than 0.2 eV or, if that minimum is no hop away, by a way no higher than its lowest hop. Values are for the settled form unless they say otherwise. Only forms with the H on metal were searched, and a hydroxyl beside trapped electrons may lie lower. Further electrons count as the defect's if a metal within 4.2 Å of the H has a good share of them, so their trap may be a new bond beside it. Some starts at −1 moved metals or an O by 1 to 3 Å to make room for one, and how fast such a form arises is unknown. The learned potential followed up only the first round of those starts, and only where that gave a new or lower form. A formation energy has the Fermi level at the conduction edge, counts O from ½O₂ and H from ½H₂ at rest, and has Kumagai and Oba's correction for a charge's images. A level (q/q′) is the Fermi level at which those charges tie. Levels are counted from the same method's conduction edge in the perfect cell, with its atoms at rest, so a negative one is in the gap and a positive one in the band. That edge is at Γ, from a 2×2×2 mesh. Electrons that spread over more than a quarter of the atoms are the band's, and give no value. Atoms' shares and charges, lengths and harmonic wavenumbers are r²SCAN's. A free energy adds the ideal gas and three modes for each atom that comes or goes, and no other change in the film's vibrations or edges. To see whether the glass itself had relaxed, each full shell's form was undone, with any missing O put back in the best of up to 25 holes. A form one hop away wasn't, and may include such a gain. It's the end of one of the lowest few hops, and others may end lower. In, Ga and Zn count as bonded to O within 2.65, 2.35 and 2.5 Å, and to H within 2.45, 2.2 and 2.25. A bond to O is broken or made if it passes that by 0.15 Å on both sides. Coordinates are in Å from the O, the vacant site, the H or the middle of two H.", "film's_making": "The film is modelled by 8 cubic, periodic and stoichiometric cells of 168 atoms, with no surface and no hydrogen of their own. A learned potential cooled each from a melt, at 10 K/ps from 1,900 to 700 K, in a swollen box that it then released, which left it less dense, with wider voids. r²SCAN relaxed the cells to zero pressure, though a cube keeps a shear stress of about 1 GPa, and aged them: it put a vacancy (neutral, and +2) or a proton at each O, or a hydride beside each metal atom, relaxed, undid that and relaxed again, and kept any form that was over 0.04 eV lower with no O–O or metal–metal bond. A wider search can still find lower ones. A sputtered or ALD film isn't made so, and its structure may differ.", "known_errors": "At 34 sites r²SCAN's search was repeated with twice the effort and another seed. Of their 60 forms, 49 kept their energy within 0.05 eV. Seven came out lower, by up to 0.4 eV (about 30% of r²SCAN's gap), and four higher, by up to 0.75. Forms in five compositions were relaxed again in cells eight times as large, in r²SCAN at the lower cutoff and with no new search. Some bare vacancies then gave their electrons to the band, and fell by 0.4 to 1.5 eV (30% of r²SCAN's gap or more), so the small cell can hold forms that a film wouldn't. They were all three neutral ones whose filled level lay within 0.3 eV of the conduction edge, three of 13 from there to 0.7, and seven of nine at +1 within 0.6, but none of 13 deeper forms. With electrons kept at the defect, 39 levels moved by 0.05 eV (root mean square; 4% of that gap), and 81 formation energies by 0.06, but 20 others, in which more than five atoms move over 0.5 Å, by 0.18 (15%). At the same structures, 16 r²SCAN levels differed in VASP by 0.04 eV, and 40 formation energies by 0.07 (root mean squares; 3 and 5% of the gap). From each method's conduction edge, 29 levels lay on average 0.57 eV higher in r²SCAN than in the RPA with G₀W₀'s edge, and 0.40 higher in HSE06 (19 and 14% of G₀W₀'s gap). DD-PBE0's and HISS's differed from the RPA's by 2 and 5% of it (root mean squares), though their gaps are 17% wider. Those tests were made before starts that rearrange the film were added at −1. With about twice the starts, that form's energy then stayed within 0.05 eV at 11 of 16 sites, fell at two, by up to 0.7 eV (about half of r²SCAN's gap), and rose at three, by up to 0.5. In cells eight times as large, 20 forms with two electrons trapped beside one H were relaxed again too. Five of the nine whose filled level lay over r²SCAN's conduction edge or within 0.3 eV of it gave them to the band, but none of 11 deeper ones. With their electrons kept, their levels moved by 0.05 eV (root mean square; 3% of r²SCAN's gap). ", "lab_check": "We found no measured thermodynamic level or formation energy of this defect in an amorphous film, so those and their trends with composition are unchecked. In crystalline ZnO, r²SCAN makes H on an O site a shallow donor, as is observed. Five of hydrogen's harmonic wavenumbers in crystalline ZnO and In₂O₃ were 5.3% from measured ones in r²SCAN (root mean square, with the stretches' anharmonicity taken out), which just misses our bar of 5%. This defect's two were 8% low and 5% high. HSE06's gap of amorphous InGaZnO₄ is 21% under measured ones, and DD-PBE0's and HISS's are 8 to 9% over.", "cell": {"atoms": "In24 Ga24 Zn24 O96", "side_Å": 13.92, "film's_density_g/cm³": 4.75}, "site": "cell 1, site 149 (In2Zn), an O that was chosen at random, apart from its cell's others, but its defect then led to a lower form of the cell, in which it needn't be a typical one", "that_O_in_the_perfect_film": {"its_metals_(and_how_many_O_each_has)": "Zn at 1.94 Å (3 O), In at 2.03 Å (4 O), In at 2.22 Å (6 O)", "Bader_charge_e": -1.26, "electron's_potential_energy_over_the_mean_at_O_eV": 0.18, "atoms_within_3.5_Å_xyz": "O 0.00 0.00 0.00; Zn 0.74 1.73 -0.45; In 0.36 -0.96 -1.76; In -1.35 -1.66 0.60; O -2.81 -0.38 -0.60; O -0.18 -2.82 -0.97; Ga -2.17 1.14 -1.78; O -1.36 -0.34 -2.78; O 2.00 1.71 -1.88; O -2.44 -0.78 2.17; O 0.15 3.36 0.18; O -2.49 2.29 -0.30"}, "cell's_gap_eV": {"r²SCAN": 1.28, "HSE06": 2.35, "DD-PBE0": 3.87, "HISS": 3.16, "HSE06, relaxed": 2.4}, "calculated_static_permittivity_in_the_correction": 8.0, "charges": [{"charge": "+1", "starting_structures": "28", "hydrogen_is": "H on metal", "hydrogen": [{"nearest_O_Å": 2.707, "its_metals": "In at 1.82 Å (4 O), In at 2.11 Å (5 O)", "Bader_charge_e": -0.41}], "from_the_chosen_site_Å": 0.41, "film's_change": {"furthest_move": "Zn by 1.32 Å", "move_over_0.5_Å": "2 Zn, 2 O and 1 In", "bonds_broken": "1 In–O and 1 Zn–O", "bonds_made": "1 In–O and 2 Zn–O"}, "atoms_within_3.5_Å_xyz": "H 0.00 0.00 0.00; In 0.50 -0.31 -1.72; In -1.46 -1.49 0.27; O -0.14 -2.40 -1.23; O -2.72 -0.03 -0.85; O 1.66 1.47 -2.09; O -2.43 -0.51 1.87; O -1.24 0.10 -2.94; O -0.05 -2.77 1.65; Ga -2.13 1.58 -2.13", "H's_wavenumbers_cm⁻¹": [1421, 860, 569], "formation_energy_eV": {"r²SCAN": 2.33, "HSE06": 2.32, "DD-PBE0": 2.99, "HISS": 2.88, "HSE06, relaxed": 2.34}, "of_which_the_images'_correction_in_r²SCAN_eV": 0.14, "a_lower_form_one_hop_away": {"hop": "from H on metal to a hydroxyl", "barrier_in_r²SCAN_eV": 1.38, "formation_energy_eV": {"r²SCAN": 2.31, "HSE06": 2.24, "DD-PBE0": 3.01, "HISS": 2.97, "HSE06, relaxed": 2.26}}, "to_add_for_a_free_energy_eV": {"for its H, against 0.05 bar of H₂": {"100 °C": 0.29}, "note": "Those two gases can't be in equilibrium together. In H₂, water sets a far lower potential for O, which wasn't calculated."}}, {"charge": "0", "starting_structures": "10, of which 7 gave electrons to the conduction band", "hydrogen_is": "H on metal", "hydrogen": [{"nearest_O_Å": 2.653, "its_metals": "In at 1.90 Å (5 O), In at 1.97 Å (3 O)", "Bader_charge_e": -0.39}], "trapped_electrons": {"of_the_highest_filled_level": "In with 3 O has 19% (and gains 0.44 e), Zn with 3 O has 17% (and gains 0.25 e)", "closest_of_those_metals": "In–Zn at 2.80 Å, against 3.02 in the perfect film"}, "from_the_chosen_site_Å": 0.76, "film's_change": {"furthest_move": "Zn by 0.60 Å", "move_over_0.5_Å": "1 Zn"}, "trapped_electrons'_Kohn–Sham_level_eV": {"r²SCAN": -0.22, "HSE06": -0.79, "DD-PBE0": -2.1, "HISS": -1.31, "HSE06, relaxed": -0.78}, "formation_energy_eV": {"r²SCAN": 3.55, "HSE06": 3.45, "DD-PBE0": 3.54, "HISS": 3.77, "HSE06, relaxed": 3.45}}, {"charge": "−1", "starting_structures": "68, of which 21 gave electrons to the conduction band, 5 trapped their charge elsewhere in the film and 16 went to another place or bonding", "hydrogen_is": "H on metal", "hydrogen": [{"nearest_O_Å": 3.105, "its_metals": "Zn at 1.53 Å (2 O)", "Bader_charge_e": -0.38}], "trapped_electrons": {"of_the_highest_filled_level": "In with 3 O has 27% (and gains 0.80 e), In with 5 O has 8% (and gains 0.26 e)", "closest_of_those_metals": "In–In at 2.80 Å, against 3.00 in the perfect film"}, "from_the_chosen_site_Å": 2.99, "film's_change": {"furthest_move": "Zn by 1.03 Å", "move_over_0.5_Å": "1 Zn and 1 In"}, "atoms_within_3.5_Å_xyz": "H 0.00 0.00 0.00; Zn -0.78 0.65 -1.15; O -2.19 1.94 -1.03; O -0.52 0.41 -3.06", "H's_wavenumbers_cm⁻¹": [1847, 429, 399], "trapped_electrons'_Kohn–Sham_level_eV": {"r²SCAN": -0.4, "HSE06": -0.95, "DD-PBE0": -2.2, "HISS": -1.39, "HSE06, relaxed": -1.02}, "formation_energy_eV": {"r²SCAN": 3.53, "HSE06": 3.21, "DD-PBE0": 2.78, "HISS": 3.32, "HSE06, relaxed": 3.17}, "of_which_the_images'_correction_in_r²SCAN_eV": 0.16, "to_add_for_a_free_energy_eV": {"for its H, against 0.05 bar of H₂": {"100 °C": 0.27}, "note": "Those two gases can't be in equilibrium together. In H₂, water sets a far lower potential for O, which wasn't calculated."}}], "level_(+1/−1)_from_the_conduction_edge_eV": {"r²SCAN": 0.6, "HSE06": 0.45, "DD-PBE0": -0.11, "HISS": 0.22, "HSE06, relaxed": 0.42}, "that_level_with_the_lower_forms_one_hop_away_eV": {"r²SCAN": 0.61, "HSE06": 0.49, "DD-PBE0": -0.12, "HISS": 0.17, "HSE06, relaxed": 0.45}, "stable_charge_at_the_conduction_edge,_before_any_hop": {"r²SCAN": "+1", "HSE06": "+1", "DD-PBE0": "−1", "HISS": "+1", "HSE06, relaxed": "+1"}, "those_methods_agree_on_it": false, "notes": ["Adding this defect and undoing it lowered the cell by 1.95 eV in r²SCAN, so the search began again from the lower cell, in which the chosen O may have moved, and all values are counted from that.", "At charge 0, in r²SCAN, the highest filled level lies over the conduction edge or within 0.6 eV of it, so in a larger cell the band may take its electrons.", "At charge 0, the program warns of unconfirmed_state in HSE06, DD-PBE0, HISS and relaxed HSE06."], "note_on_the_runs": "A run of rough relaxations has up to four, with the time of all and the steps of the longest.", "run_times": ["rough r²SCAN relaxations of a search, in our DFT code, 41 runs (168 atoms): 74 to 948 s each on 8 vCPUs (AMD EPYC, Intel Xeon).", "relaxations with a learned potential, and not DFT, 5 runs (168 atoms): 4 to 9 s each on one shared H100.", "rough r²SCAN relaxations of a search, in our DFT code, 50 runs (168 atoms): 159 to 4,120 s each on 4 vCPUs (AMD EPYC, Intel Xeon).", "r²SCAN relaxation and single point, in our DFT code, 4 runs (168 atoms): 263 to 1,917 s each on 8 vCPUs (AMD EPYC, Intel Xeon).", "single points in HSE06, DD-PBE0, HISS, with the search for lower states, in our DFT code, 2 runs (168 atoms): 40 to 45 s each on one H200.", "HSE06 relaxation and single point, in our DFT code, 2 runs (168 atoms): 22 to 29 s each on one H200.", "r²SCAN force constants by finite differences, in our DFT code, 3 runs (168 atoms): 205 to 262 s each on 8 vCPUs (AMD EPYC).", "single points in HSE06, DD-PBE0, HISS, with the search for lower states, in our DFT code, 2 runs (168 atoms): 57 to 180 s each on one H100.", "HSE06 relaxation and single point, in our DFT code, 2 runs (168 atoms): 37 to 74 s each on one H100.", "the molecule O₂ in each method, in our DFT code (2 atoms): 75 s on one H200.", "the molecule H₂ in each method, in our DFT code (2 atoms): 55 s on one H200.", "rough r²SCAN relaxations of a search, in our DFT code (168 atoms): 8 s on one H200.", "single points in r²SCAN, HSE06, DD-PBE0, HISS, with the search for lower states, in our DFT code (168 atoms): 151 s on one H200.", "single points in HSE06, with the search for lower states, in our DFT code (168 atoms): 42 s on one H200.", "r²SCAN relaxation and single point, in our DFT code (168 atoms): 14 s on one H200."]}